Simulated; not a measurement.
{"material": "amorphous Ge₃₀S₄₀Se₃₀", "nominal_atomic_percent": {"Ge": 30.0, "S": 40.0, "Se": 30.0}, "how_its_cells_were_made": "A learned potential (a NEP) cooled 6 melts of about 100 atoms (starting temperature 1200 K) at 0.7 K/ps, under 0.3 GPa, and another, PET-MAD, annealed them. VASP, in r²SCAN+rVV10 without spin, then relaxed each glass's atoms and volume at 0 K. The melts were cooled under a load, which was chosen to bring six trial glasses near their measured densities. So fast a quench leaves more disorder than a real glass has, and the composition may really crystallise or unmix.", "cell": "Number 3 of 6. One cell's values scatter about the glass's.", "atoms_in_the_cell": {"Ge": 30, "S": 40, "Se": 30}, "structure": {"method": "A learned potential's quench, last relaxed in r²SCAN+rVV10 by our DFT code.", "cubic_cell_side_angstrom": 14.198, "positions_angstrom": {"Ge": [[14.1, 4.61, 12.74], [5.95, 6.21, 12.52], [9.09, 3.24, 9.15], [12.31, 10.56, 5.42], [2.96, 4.39, 5.11], [0.92, 12.57, 11.5], [11.14, 6.02, 9.12], [3.12, 10.29, 8.98], [2.9, 4.73, 13.23], [8.59, 5.82, 3.9], [12.31, 7.77, 13.96], [0.87, 10.35, 0.16], [5.64, 11.88, 3.43], [5.45, 9.92, 6.14], [0.38, 1.26, 7.66], [10.15, 8.9, 2.84], [0.06, 1.7, 10.54], [8.87, 7.97, 13.96], [8.27, 13.85, 8.82], [3.27, 7.42, 7.03], [13.59, 13.11, 3.45], [2.09, 6.72, 3.75], [6.27, 12.08, 10.33], [10.93, 0.65, 1.04], [5.91, 3.94, 10.53], [9.37, 2.52, 2.71], [11.62, 9.08, 7.83], [12.54, 12.83, 13.91], [7.44, 12.63, 5.53], [1.7, 0.92, 4.97]], "S": [[5.27, 9.74, 3.93], [13.16, 6.79, 9.74], [7.45, 10.73, 6.72], [6.84, 0.23, 0.71], [8.49, 9.4, 1.43], [2.33, 8.2, 8.92], [6.91, 3.37, 8.63], [3.95, 2.76, 13.02], [5.69, 12.64, 12.4], [13.06, 0.69, 0.37], [0.02, 11.59, 5.05], [9.28, 7.81, 4.6], [7.42, 3.06, 5.37], [7.84, 12.3, 3.34], [7.04, 5.09, 5.37], [13.41, 11.41, 1.23], [4.92, 0.21, 1.41], [10.68, 0.77, 3.25], [13.14, 0.36, 9.13], [5.47, 7.86, 6.95], [12.89, 2.97, 11.75], [0.9, 4.95, 4.42], [11.28, 11.2, 7.35], [12.92, 12.18, 11.83], [10.64, 8.71, 12.8], [1.14, 2.88, 8.99], [1.4, 0.51, 11.9], [12.18, 5.62, 13.32], [7.08, 8.16, 12.64], [10.35, 12.91, 0.08], [4.32, 6.28, 14.07], [1.61, 13.87, 3.18], [5.31, 13.29, 5.15], [10.01, 3.52, 7.12], [2.02, 14.14, 6.95], [4.12, 5.79, 3.8], [9.68, 2.39, 0.47], [12.65, 8.42, 5.96], [7.06, 4.25, 12.44], [1.15, 4.28, 0.39]], "Se": [[7.1, 2.22, 3.36], [5.9, 13.9, 8.86], [3.22, 5.07, 7.38], [6.69, 0.42, 12.72], [5.02, 6.14, 10.35], [9.2, 5.75, 0.45], [8.61, 11.82, 10.02], [9.74, 7.74, 8.33], [12.95, 8.99, 9.79], [5.03, 10.04, 10.34], [7.34, 5.71, 1.88], [9.77, 4.89, 10.68], [4.4, 12.24, 1.49], [2.02, 8.48, 5.31], [10.44, 4.36, 3.74], [1.5, 7.35, 1.58], [12.17, 7.81, 2.14], [2.39, 11.56, 13.04], [9.49, 1.15, 10.19], [1.26, 11.81, 9.3], [4.15, 2.39, 10.88], [1.64, 5.44, 11.35], [0.1, 8.6, 12.96], [8.96, 14.13, 6.55], [13.8, 1.94, 5.53], [3.66, 2.23, 4.6], [3.66, 11.26, 6.92], [10.75, 11.03, 3.71], [2.24, 9.59, 1.92], [11.98, 4.41, 7.61]]}}, "density": {"method": "The volume that VASP's r²SCAN+rVV10 gave after the learned potential's quench.", "known_error": "It was about 4% under the measured density in 32 chalcogenide glasses and films.", "g_per_cm3": 3.38}, "thermal_conductivity": {"method": "Calculated by the harmonic theory of Allen and Feldman, in r²SCAN+rVV10 without spin, by our plane-wave PAW DFT code. That relaxed the cell's atoms again at its volume, to 0.003 eV/Å, and found its force constants by perturbation theory, at 300 eV and Γ. They were interpolated to 4×4×4 wavevectors, with the long-ranged forces of the Born charges. A mode's diffusivity sums its couplings to the others by the heat flux, and we gave that sum's delta function a Gaussian's standard deviation of 0.53 meV, which is four spacings of the lower half of the modes. The modes have Bose–Einstein statistics, and the structure is frozen at every temperature. Anharmonicity, the long free paths of sound waves, any electrons' heat and a film's interfaces are left out.", "known_error": "It usually reads low, and it failed its check on changes. For about 35 chalcogenide glasses and films at room temperature, it gave a median of about 0.75 of the measured value, and 0.6 to 1.15 for eight in ten. Most bulk selenides read about 0.7, as did Ge₂Sb₂Te₅, the best-measured film, while one laboratory's films and two Te-rich glasses mostly read high. It followed the changes among bulk Ge–Ga–Se glasses, but among like tellurides it did worse than assuming none. Other temperatures are unchecked, and many such glasses soften or crystallise below 600 K.", "at_300_k_w_per_m_k": 0.154, "along_x_y_and_z_at_300_k_w_per_m_k": [0.133, 0.173, 0.157], "by_temperature_w_per_m_k": {"100 K": 0.131, "150 K": 0.143, "200 K": 0.149, "250 K": 0.152, "300 K": 0.154, "400 K": 0.157, "500 K": 0.158, "600 K": 0.158}}, "dielectric_response": {"method": "Perturbation theory in r²SCAN+rVV10 by our DFT code, on one shifted k-point, with the ions' part from the harmonic modes at Γ. One soft mode can dominate that part in a cell.", "known_error": "These weren't checked against measurements, and defect levels in a quenched cell's gap can inflate them. In 99 chalcogenide cells the electronic constant was a median 6% above that of a method in VASP, and the static one 9%.", "electronic_dielectric_constant": 5.1, "static_dielectric_constant": 6.78, "mean_born_charges_e": {"Ge": 2.43, "S": -1.19, "Se": -0.84}}, "run_times": ["r²SCAN+rVV10 relaxation, perturbation theory with a field and Allen–Feldman sums in our DFT code (100 atoms): 795 s on 16 vCPUs (AMD EPYC)."]}